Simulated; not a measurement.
{"formula": "La2Ni6AlSi", "space_group": "C2/m", "property": "optical response and colour of a metal", "method": {"name": "r²SCAN", "program": "dft", "known_error": "In our tests on 21 metals, its reflectance near 633 nm missed the measured one by 4 percentage points in the median, but by 19 to 28 in copper, TiN and AuAl₂, and in an earlier test by 38 in VN."}, "notes": ["The spectrum is that of independent particles, without local fields or spin–orbit coupling. The free electrons' damping isn't calculated, but taken as 0.1 eV. The transitions between bands are smeared by 0.1 eV, and their lifetimes, which would smooth peaks and dips, are left out.", "A reflectance is a flat surface's at normal incidence, and the colour is that of its mirror reflection in daylight. They and ε are means over polarisations. The film is free-standing and has that mean ε, and the sunlight is AM1.5G. The sphere is far smaller than the wavelength, and a value for a range is a mean over photon energy.", "r²SCAN misplaces the f levels of La, so the transitions from or to them are unreliable.", "The lowest plasmon is taken as the first energy at which ε₁ rises through zero with an ε₂ under 2, or under 5 if that zero is sharp. The strongest peak of energy loss can lie far higher. Over 8 eV ε₁ often grazes zero, so the plasmon can be many eV wide, and another zero could have counted. Its energy hasn't been tested against measurement."], "structure": {"cell": {"a": 11.235, "b": 5.008, "c": 7.85, "beta": 131.15}, "sites": [["La", "4i", 0.245, 0, 0.7966], ["Ni", "4i", 0.2502, 0, 0.4031], ["Ni", "8j", 0.0274, 0.251, 0.2837], ["Al", "2a", 0, 0, 0], ["Si", "2d", 0, 0.5, 0.5]], "relaxed_in": "r²SCAN", "starting_structure": "a calculated one from the Alexandria database"}, "values": {"unscreened_plasma_energy_of_free_electrons_eV": 2.65, "least_unscreened_plasma_energy_over_polarisations_eV": 2.44, "polarisation_of_plasmon_and_onset": "in the direction in which the crystal conducts best", "lowest_plasmon_eV": 12.91, "interband_onset_eV": null, "reflectance_percent": {"450 nm": 50, "550 nm": 58, "633 nm": 64, "650 nm": 65}, "permittivity_at_633_nm": {"ε1": -8.9, "ε2": 20}, "interband_ε2": {"0.5 eV": 71, "0.75 eV": 52, "1 eV": 40, "1.25 eV": 38, "1.5 eV": 31, "2 eV": 18, "3 eV": 11, "5 eV": 7.0}, "plasmonic_quality_−ε1/ε2_at_633_nm": 0.45, "colour_CIELAB": {"L*": 81, "a*": 0, "b*": 8, "C*": 8}, "sunlight_absorbed_by_an_opaque_piece_percent": 39, "daylight_through_a_10_nm_film_percent": 26, "width_of_hyperbolic_range_eV": 0.0, "absorption_of_a_small_sphere_in_water_um2_per_um3": {"400 to 700 nm": 19, "700 to 1350 nm": 4.3}, "mean_interband_ε2_from_800_to_2500_nm": 44}, "ground_state": {"method": "r²SCAN", "program": "dft", "energy_above_hull_meV_per_atom": 85, "magnetic_order": "none"}, "notes_on_the_results": {"notes": ["The free electrons' plasma energy is 2.65 eV (2.9 at 16° from c, 2.5 at 57° from a and 2.4 along b). The plasmon is given for light polarised in the direction in which the crystal conducts best. With the transitions between bands, the lowest plasmon lies at 12.91 eV, where that polarisation's ε₁ rises through zero and ε₂, with the free electrons' part, is 0.95.", "For light polarised in the direction in which the crystal conducts best, the ε₂ of the transitions between bands is already over 1 at 0.3 eV, the lowest energy that is looked at, so no onset is given. A clear window, in which it stays under 1 just above the plasmon, is looked for only where the plasmon lies under 5 eV.", "At 633 nm, depending on the polarisation, the reflectance runs from 62 to 65%, a contrast of 3 points.", "The absorption of a small sphere of it in water has no strong, clear peak between 0.5 and 5 eV, but rises to 73 μm² per μm³ by 5 eV. The sphere's plasmon needs ε₁ near −3.5 and a small ε₂.", "From 0.62 eV to 1.24 eV, ε₁ is negative for one polarisation and positive for another, and that is the widest of several such stretches. But to count as hyperbolic it has to be larger in size than ε₂ in both, and no such range is 0.05 eV wide. Within that stretch it comes nearest at 1.08 eV, where ε is −8.9 + 36i along c and 10 + 41i perpendicular to the bc plane."]}, "run_times": {"this_property": ["r²SCAN single point with independent-particle optics (10 atoms, 384 k-points, 96-point k-mesh for the optics, 173 bands, k·p interpolation between the k-points): 40 s on 16 vCPUs (AMD EPYC)."]}}